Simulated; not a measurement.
{"formula": "ScTi2", "space_group": "Cmcm", "property": "relaxed structure and formation energy", "method": {"name": "r²SCAN", "program": "dft", "known_error": "On alloys and other crystals with few anions or none in our tests, it missed measured formation enthalpies by 0.05 eV per atom and volumes by 1.5% on average. Its competing phases and elements may have used any of our builds. Put on one zero, their energies agreed within 0.13 meV per atom in nine of ten, but about one magnetic run in fifty ended in another state."}, "notes": ["A learned potential took the relaxation's first steps, and DFT finished it. No distortion of lower symmetry was looked for, except any that an order of spins or orbitals brings, so the crystal may be unstable against one.", "The hull is built from a list of measured and predicted phases of these elements, in the same method. Most of those were relaxed by a learned potential and then loosely by DFT, which in a few left the potential's cell as it was.", "In our tests the cohesive energies of 22 transition metals missed by 0.4 eV per atom on average, and a compound carries its elements' errors in proportion.", "The states at the Fermi level are averaged over about 0.1 eV.", "The formation energy is relative to hcp Sc (ferromagnetic in r²SCAN, unlike the real metal; the moments lower that metal by about 40 meV per Sc atom) and ω-Ti (lower in r²SCAN than its usual form).", "Our list of phases has no other structure of this formula, so none was compared."], "caution": "Some of these results are doubtful; see the notes after them.", "values": {"formation_energy_eV_per_atom": 0.058, "energy_above_hull_meV_per_atom": 58, "cohesive_energy_eV_per_atom": 4.41, "band_gap_eV": 0.0, "states_at_fermi_level_per_eV_per_atom": 0.46, "unenhanced_sommerfeld_coefficient_mJ_per_K2_per_mol_of_atoms": 1.08, "density_g_per_cm3": 3.94, "volume_Å3_per_atom": 19.74, "magnetic_order": "antiferromagnetic", "kind_of_order_is_decided_in_this_method": true, "net_moment_μB_per_formula_unit": 0.0, "dimensions_of_bonding": 3, "is_polar": false, "nearest_neighbours_Å": {"Ti–Ti": 2.85, "Sc–Ti": 3.0}, "neighbours": {"Sc": "10 Ti at 3.00 to 3.23 Å and 2 Sc at 3.11 Å [anticuboctahedron]", "Ti": "7 Ti (6 at 2.85 to 2.94 and 1 at 3.53 Å) and 5 Sc at 3.00 to 3.23 Å [anticuboctahedron]"}, "lowest_mixture_of_other_formulas": [{"formula": "Ti", "share_of_atoms": 0.667}, {"formula": "Sc", "share_of_atoms": 0.333}], "energy_above_that_mixture_meV_per_atom": 58}, "structure": {"cell": {"a": 9.68, "b": 5.122, "c": 4.778}, "sites": [["Sc", "4c", 0, 0.1948, 0.25], ["Ti", "8g", 0.1823, 0.6677, 0.25]], "relaxed_in": "r²SCAN", "before_relaxation": {"source": "a calculated one from the Open Quantum Materials Database", "space_group": "Cmcm", "cell": {"a": 9.598, "b": 5.076, "c": 4.711}, "sites": [["Sc", "4c", 0, 0.2027, 0.25], ["Ti", "8g", 0.1863, 0.6698, 0.25]]}}, "notes_on_the_results": {"notes": ["The relaxed crystal is itself among the listed phases, one from OQMD.", "Only some starts reach its moments, and DFT often gives such a metal moments that the real one lacks, so this one's may not be real."]}, "run_times": {"relaxation_and_ground_state": ["The learned potential PET-MAD, first guess at the structure, which DFT may not use (6 atoms): 10 s on 4 vCPUs (AMD EPYC).", "r²SCAN single point, 12 runs (6 atoms): from 9 s (96 k-points, spin-polarised) to 54 s (768 k-points, spin-polarised) on 4 vCPUs (AMD EPYC), summing to 4.0 min.", "r²SCAN single point, 8 runs (12 atoms, 180 k-points, spin-polarised, light settings): 11 to 21 s each on 16 vCPUs (AMD EPYC), summing to 2.0 min.", "r²SCAN relaxation, 2 runs (6 atoms, 336 k-points): 17 s (6 steps) and 21 s (7 steps) on 4 vCPUs (AMD EPYC).", "r²SCAN relaxation (6 atoms, 336 k-points, spin-polarised, 6 steps): 24 s on 16 vCPUs (AMD EPYC).", "r²SCAN single point with band energies (6 atoms, 768 k-points, bands at 304 k-points, spin-polarised): 23 s on 16 vCPUs (AMD EPYC).", "Together these used 65 vCPU-minutes."]}}